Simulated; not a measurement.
{"formula": "Y4CTe3", "space_group": "Cmmm", "property": "band gap", "method": {"name": "HSE06, without phonons or spin–orbit coupling, but for the values that name the coupling", "program": "dft", "known_error": "In our tests HSE06 closed several narrow gaps, of up to 0.3 eV, and an optical one of 0.75 eV. A zero can also be false where the real crystal has a lower symmetry."}, "notes": ["The calculation keeps the crystal's symmetry, so it could miss a gap that needs orbitals or charges to order, or atoms to pair."], "values": {"band_gap_eV": 0.0, "band_gap_with_spin_orbit_eV": 0.0}, "structure": {"cell": {"a": 8.534, "b": 11.957, "c": 4.068}, "sites": [["Y", "4g", 0.3006, 0, 0], ["Y", "4j", 0, 0.2915, 0.5], ["C", "2c", 0.5, 0, 0.5], ["Te", "2d", 0, 0, 0.5], ["Te", "4e", 0.25, 0.25, 0]], "relaxed_in": "r²SCAN+rVV10", "starting_structure": "a calculated one from the Alexandria database"}, "ground_state": {"method": "r²SCAN+rVV10", "program": "dft", "energy_above_hull_meV_per_atom": 33, "band_gap_eV": 0.0, "band_gap_with_spin_orbit_eV": 0.0, "magnetic_order": "none"}, "notes_on_the_results": {"notes": ["When HSE06 is made self-consistent with spin–orbit coupling, there is still no gap."]}, "run_times": {"this_property": ["HSE06 single point with band energies (8 atoms, 105 k-points, bands at 8 k-points): 27 s on 16 vCPUs (AMD EPYC).", "r²SCAN+SOC single point with band energies (8 atoms, 120 k-points, with a search for the band edges over many further k-points): 27 s on 16 vCPUs (AMD EPYC).", "HSE06+SOC single point with band energies (8 atoms, 105 k-points, bands at 2 k-points): 2.5 min on 32 vCPUs (AMD EPYC).", "r²SCAN single point, 2 runs (8 atoms): 8 s (54 k-points) and 16 s (432 k-points) on 4 vCPUs (AMD EPYC).", "r²SCAN single point with band energies (8 atoms, 240 k-points, bands at 188 k-points): 12 s on 16 vCPUs (AMD EPYC).", "Together these used 99 vCPU-minutes."]}}